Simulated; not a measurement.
{"formula": "ThIrAl", "space_group": "P-62m", "property": "vacancy", "of": {"defect": "Al vacancy", "charge": 0}, "method": {"name": "r²SCAN supercell, relaxed in a fixed cell", "program": "dft", "known_error": "In 25 pure metals the vacancy's energy was 0.3 eV from the measured one on average and up to 1.1 eV off; no alloy or metallic compound was checked, and of magnetic compounds only two oxides, whose O vacancies were 0.3 and 0.9 eV too high."}, "notes": ["It is in a supercell of 54 atoms that repeats every 11.0 Å.", "In the compound the chemical potential of Al is at most its element's, and wherever it is lower, the vacancy costs less by as much.", "The values leave out spin–orbit coupling."], "caution": "The crystal's structure or ground state is in some doubt; see the notes after the results.", "structure": {"cell": {"a": 7.183, "c": 4.159}, "sites": [["Th", "3f", 0.4206, 0, 0], ["Ir", "1a", 0, 0, 0], ["Ir", "2d", "1/3", "2/3", 0.5], ["Al", "3g", 0.7734, 0, 0.5]], "relaxed_in": "r²SCAN", "starting_structure": "a calculated one from the Materials Project"}, "values": {"formation_energy_with_its_atom_put_in_its_element_eV": 2.34, "the_same_with_no_atom_moved_eV": 2.75, "element_as": "fcc Al (space group Fm-3m)", "change_of_net_moment_muB": 0.0}, "ground_state": {"method": "r²SCAN", "program": "dft", "energy_above_hull_meV_per_atom": 0, "magnetic_order": "none"}, "notes_on_the_results": {"notes": ["Relaxing moves the nearest atoms: 4 Ir by 0.10 to 0.22 Å outwards; 2 Al by 0.01 Å outwards.", "A learned potential (PET-OMat) gave DFT its first guess, and found no other low minimum by pushing the atoms around this vacancy.", "The remaining notes are on the crystal's structure and ground state.", "Learned potentials relaxed some other structures of this formula and put them higher, and DFT didn't calculate them, so one may still be lower."]}, "run_times": {"this_property": ["The learned potential PET-OMat, relaxations of a supercell with a vacancy (53 atoms, 1 defect position): 36 s on 16 vCPUs (AMD EPYC).", "r²SCAN relaxation in a fixed cell, 2 runs (3×3×3 k-mesh): 1.9 min (53 atoms, 5 steps) and 2.6 min (54 atoms, 4 steps) on 16 vCPUs (Intel Xeon).", "r²SCAN single point, 5 runs: from 24 s (53 atoms, 3×3×3 k-mesh) to 6.8 min (53 atoms, 175 k-points) on 16 vCPUs, summing to 12 min.", "r²SCAN single point (9 atoms, 162 k-points): 20 s on 4 vCPUs (Intel Xeon).", "Together these used 4.6 vCPU-hours.", "Its runs, timed or not, include those on the perfect crystal, but not any shared ones behind its element's energy."]}}